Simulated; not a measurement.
{"formula": "BaInIO6", "space_group": "P312", "property": "relaxed structure and formation energy", "method": {"name": "r²SCAN", "program": "our DFT code", "known_error": "On oxides and halides in our tests, it missed measured formation enthalpies by 0.07 eV per atom and volumes by 1% on average. Its competing phases and elements may have used any of our builds. Put on one zero, their energies agreed within 0.13 meV per atom in nine of ten, but about one magnetic run in fifty ended in another state."}, "notes": ["A learned potential took the relaxation's first steps, and DFT finished it. No distortion of lower symmetry was looked for, except any that an order of spins or orbitals brings, so the crystal may be unstable against one.", "The values with spin–orbit coupling rest on a further run, with no atom moved. All the others leave it out. In our tests on six compounds, our DFT code and VASP differed by 0.01 eV per atom on average in the coupling's effect on the formation energy.", "The hull is built from a list of measured and predicted phases of these elements, in the same method. Most of those were relaxed by a learned potential and then loosely by DFT, which in a few left the potential's cell as it was.", "The formation energy is relative to bcc Ba, tetragonal In, solid I₂ and O₂ molecules.", "Our list of phases has no other structure of this formula, so none was compared.", "The gap in r²SCAN is typically 20 to 30% too narrow, by our tests."], "values": {"formation_energy_eV_per_atom": -1.524, "energy_above_hull_meV_per_atom": 0, "cohesive_energy_eV_per_atom": 4.05, "band_gap_eV": 2.99, "gap_is_direct": false, "least_direct_gap_eV": 3.04, "density_g_per_cm3": 5.42, "volume_Å3_per_atom": 16.18, "magnetic_order": "none", "formation_energy_with_spin_orbit_eV_per_atom": -1.513, "band_gap_with_spin_orbit_eV": 2.99, "least_direct_gap_with_spin_orbit_eV": 3.04, "dimensions_of_bonding": 3, "is_polar": false, "nearest_neighbours_Å": {"I–O": 1.89, "In–O": 2.17, "Ba–O": 2.7}, "neighbours": {"Ba": "6 O at 2.70 Å [BaO₆ octahedron, angles 83 to 102°]", "In": "6 O at 2.17 Å [InO₆ octahedron, angles 72 to 97°]", "I": "6 O at 1.89 Å [IO₆ octahedron, angles 85 to 96°]", "O": "1 I at 1.89 Å, 1 In at 2.17 Å (I–O–In 101°) and 1 Ba at 2.70 Å"}, "lowest_mixture_of_other_formulas": [{"formula": "Ba(IO3)2", "space_group": "C2/c", "share_of_atoms": 0.375, "formation_energy_eV_per_atom": -1.139, "structure_is_from": "the Materials Project"}, {"formula": "In2O3", "space_group": "Ia-3", "share_of_atoms": 0.278, "formation_energy_eV_per_atom": -1.851, "structure_is_from": "the Materials Project"}, {"formula": "Ba5I2O12", "space_group": "Pnma", "share_of_atoms": 0.264, "formation_energy_eV_per_atom": -2.07, "structure_is_from": "the Materials Project"}, {"formula": "O2", "space_group": "C2/m", "share_of_atoms": 0.083, "formation_energy_eV_per_atom": -0.028, "structure_is_from": "the Materials Project"}], "energy_above_that_mixture_meV_per_atom": -34}, "structure": {"cell": {"a": 5.441, "c": 5.679}, "sites": [["Ba", "1a", 0, 0, 0], ["In", "1d", "1/3", "2/3", 0.5], ["I", "1f", "2/3", "1/3", 0.5], ["O", "6l", 0.397, 0.0377, 0.6928]], "relaxed_in": "r²SCAN", "before_relaxation": {"source": "a calculated one from the Alexandria database", "space_group": "P312", "cell": {"a": 5.513, "c": 5.735}, "sites": [["Ba", "1a", 0, 0, 0], ["In", "1d", "1/3", "2/3", 0.5], ["I", "1f", "2/3", "1/3", 0.5], ["O", "6l", 0.3979, 0.0376, 0.6942]]}}, "notes_on_the_results": {"notes": ["Through its 6 O, Ba shares corners with 6 In and 6 I. Through its 6 O, In shares edges with 3 I, and corners with 6 Ba. Through its 6 O, I shares edges with 3 In, and corners with 6 Ba.", "The relaxed crystal is itself among the listed phases, one from Alexandria.", "No moments survive from a start with parallel spins.", "The band gap is indirect, from a point near k = (0.66, −0.32, 0.25) to Γ. The least direct gap lies at Γ. Here k is in the reciprocal axes of the conventional cell."]}, "run_times": {"relaxation_and_ground_state": ["The learned potential PET-MAD, first guess at the structure, which DFT may not use (9 atoms): 10 s on 4 vCPUs (Intel Xeon).", "Our DFT code, r²SCAN single point, 3 runs (9 atoms): from 5 s (4×4×4 k-mesh) to 9 s (7×7×7 k-mesh) on 4 vCPUs (AMD EPYC), summing to 23 s.", "Our DFT code, r²SCAN relaxation (9 atoms, 81 k-points, 6 steps): 13 s on 4 vCPUs (AMD EPYC).", "Our DFT code, r²SCAN single point with band energies, 3 runs (9 atoms, 81 k-points): from 12 s (bands at 66 k-points) to 13 s (bands at 21 k-points) on 4 vCPUs (AMD EPYC), summing to 38 s.", "Our DFT code, r²SCAN+SOC single point with band energies (9 atoms, 4×4×4 k-mesh, bands at 11 k-points): 19 s on 4 vCPUs (Intel Xeon).", "Together these used 6.9 vCPU-minutes."]}}